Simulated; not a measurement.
{"formula": "Pb3V2O8", "space_group": "C2", "property": "lattice thermal conductivity", "of": {"temperature_K": 300}, "method": {"name": "the phonons' Boltzmann equation with three-phonon, four-phonon and isotope scattering, and wave-like tunnelling between branches, on forces from r²SCAN", "program": "The DFT code, phono3py 4.13 and FourPhonon 1.3, with our own scripts for the force constants", "known_error": "In our tests near 300 K, some in PBEsol, crystals that were too anharmonic for this method or had imaginary modes came out at 0.3 to 4 times the measured value."}, "notes": ["The crystal is taken as perfectly ordered, and any mixing of its elements on one kind of site, as in a solid solution, would usually lower the conductivity, and greatly if their masses differ widely.", "An element's sites are numbered in the order in which the structure lists them.", "Wavevectors q are in the reciprocal axes of the conventional cell.", "The vibrations are calculated without spin–orbit coupling, which can shift them with such heavy atoms.", "The remaining notes are on the crystal's structure and ground state.", "In our tests on thirteen oxides of pentavalent V, the gap in r²SCAN was from 13% narrower than the measured one to 30% wider, and more often wider.", "With spin–orbit coupling a gap in r²SCAN is usually too narrow, so it needn't be nearer the real one than the gap without."], "caution": "Some of these results are doubtful; see the notes after them.", "structure": {"cell": {"a": 9.405, "b": 6.298, "c": 7.483, "beta": 116.19}, "sites": [["Pb", "2a", 0, 0, 0], ["Pb", "4c", 0.2244, 0.946, 0.6187], ["V", "4c", 0.0937, 0.5054, 0.7982], ["O", "4c", 0.026, 0.2868, 0.2933], ["O", "4c", 0.0381, 0.7097, 0.2335], ["O", "4c", 0.2045, 0.5603, 0.6733], ["O", "4c", 0.2249, 0.4579, 0.0392]], "relaxed_in": "r²SCAN", "starting_structure": "a calculated one from the Materials Project"}, "values": {"conductivity_W_per_m_K": null}, "ground_state": {"method": "r²SCAN", "program": "dft", "energy_above_hull_meV_per_atom": 0, "magnetic_order": "none"}, "notes_on_the_results": {"notes": ["The conductivity isn't settled, since at 300 K the calculated widths of its phonons are on average 13.6% of their frequencies, and we trust this perturbation theory only up to 8%. Without four-phonon scattering, whose calculated rates are unsure once they are so high, the mean width would be 8.7%. The fitted force constants give no imaginary phonon.", "The solution itself came to 0.65 W/(m K), as a mean over directions. That and the figures below may be far off, and count as no values. In our tests, crystals that were too anharmonic mostly came out at 0.4 to 0.9 times their measured conductivities, but CuI at 4 times. The force constants were fitted to the forces in 142 randomly displaced supercells, with Born charges found by perturbation theory with r²SCAN.", "By direction, the solution came to 0.72 W/(m K) along a, 0.56 along b and 0.69 along c, and its principal values are 0.56, 0.65 and 0.73. The lowest lies along b.", "The heat capacity is 2.15 MJ/(m³ K). In displacements as large as classical thermal motion's, the cubic forces are 15% of the harmonic ones. The strongest bonds set that figure, which says little of a loosely held atom. Over all the modes, most of which carry little heat, the phonons' widths are on average 13.6% of their frequencies, and would be 8.7% without four-phonon scattering. Four-phonon collisions make 30% of the scattering of those that carry the heat.", "Half of the heat is carried by phonons below 37 cm⁻¹, and nine tenths below 365, in a spectrum that reaches 898 and whose widest gap runs from 426 to 740. Half is carried by free paths of over 0.93 nm, in modes that hold 1.9% of the heat capacity. Half is carried by phonons that are faster than 1.3 km/s, and half by those that live longer than 1.0 ps. These medians follow whichever modes still carry the heat, so more scattering can raise them.", "By frequency, in steps of 100 cm⁻¹ from zero, the shares of the heat are 65, 10, 5, 13, 1, 0, 0 and 3%, with 3% above 800. By branch, counted from the lowest at each wavevector, the first 6 carry 18, 20, 16, 2, 2 and 3%, and the other 33 together 40%.", "These are the 8 modes with the largest shares of the heat on this mesh of 630 wavevectors, each with its number of equivalent wavevectors, its frequency, speed and lifetime, and their joint share: branch 3 at q = (0, 1/9, 0), ×2, 19 cm⁻¹, 3.2 km/s, 10 ps, 4.7%; branch 1 at q = (0, 0, 1/7), ×2, 12 cm⁻¹, 2.0 km/s, 10 ps, 2.3%; branch 3 at q = (1/5, 1/9, 0), ×4, 30 cm⁻¹, 2.8 km/s, 3.1 ps, 2.2%; branch 2 at q = (0, 1/9, 0), ×2, 11 cm⁻¹, 1.8 km/s, 16 ps, 2.2%; branch 1 at q = (0, 1/9, 0), ×2, 8 cm⁻¹, 1.5 km/s, 18 ps, 1.9%; branch 2 at q = (1/5, 0, −1/7), ×2, 20 cm⁻¹, 2.4 km/s, 5.2 ps, 1.8%; branch 1 at q = (1/5, 0, −1/7), ×2, 15 cm⁻¹, 1.8 km/s, 9.1 ps, 1.8%; branch 1 at q = (1/5, 1/9, 0), ×4, 14 cm⁻¹, 2.0 km/s, 4.8 ps, 1.8%. The modes nearest Γ also stand for the longer waves that the mesh misses, so their shares, and those of the lowest frequencies, depend on the mesh. The four-phonon rates are sampled at random, so the lifetime and share of a mode that is scattered mostly that way can be far off.", "It would be 19% higher without four-phonon scattering, the same with one isotope of each element, and the same by relaxation times, which treat every collision as resisting the flow. Tunnelling between modes gives 65% of it, or 0.42 W/(m K), which is left out of the shares of the heat above. Our own correction for the longest sound waves, which phono3py's mesh samples poorly, gives 5% of the conductivity. In grains of 100 nm, whose walls scatter every phonon, it is 0.63 W/(m K), or 97% as much. That includes 0.42 W/(m K) of tunnelling, which was calculated again with the walls' scattering added to the modes' widths. Of the heat in those grains, tunnelling aside, half is carried below 43 cm⁻¹ and nine tenths below 366, and the lowest three branches carry 51%. With tunnelling, the conductivity within such a grain is 0.71 W/(m K) along a, 0.54 along b and 0.68 along c. Tunnelling isn't calculated again for the mean values without four-phonon scattering and with one isotope of each element, but is held at 0.42 W/(m K).", "By the fitted force constants, the lowest optical mode at Γ is 41 cm⁻¹, moving the atoms mostly along a, with 86% of its kinetic energy on Pb (69% on Pb1 and 17% on Pb2) and 10% on O; and the lowest mode of the waves that double the cell, at q = (1/2, 1/2, 0), is 23 cm⁻¹, with 84% of its kinetic energy on Pb (53% on Pb1 and 31% on Pb2) and 11% on O. Under 40 cm⁻¹ the fit can be off by tens of cm⁻¹, and can hide a weak instability. A mode can be low because its atoms are heavy, so these shares needn't show which atom is held most loosely.", "At 300 K its phonons are strongly damped. Heat then also shifts their frequencies, which is left out, and can change the value by a third or more.", "A separate calculation of its harmonic spectrum, by frozen waves, found no imaginary mode at its own wavevectors."]}, "run_times": {"this_property": ["Drawing of randomly displaced supercells: 2 s on 4 vCPUs (AMD EPYC).", "r²SCAN single point, 84 runs: from 7 s (65 atoms, 4 k-points) to 26 s (65 atoms, 6 k-points) on 16 vCPUs, summing to 17 min.", "r²SCAN single point, 62 runs: from 11 s (39 atoms, 4 k-points) to 30 s (52 atoms, 6 k-points) on 4 vCPUs (AMD EPYC), summing to 22 min.", "r²SCAN DFPT permittivity and Born charges with their ground state (13 atoms, 48 k-points, further k-points of its own for the field's response): 16 s on 16 vCPUs (AMD EPYC).", "phono3py and FourPhonon, phonon Boltzmann transport with three-phonon scattering and randomly sampled four-phonon processes, after a fit of force constants to given forces (13 atoms, 630 three-phonon q-points): 9.2 min on 16 vCPUs (AMD EPYC).", "Together these used 8.4 vCPU-hours."]}}